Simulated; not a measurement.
{"formula": "Ni6Cu5Al", "space_group": "Immm", "property": "Bader charges", "method": {"name": "r²SCAN, with Bader's analysis of the density", "program": "our DFT code", "known_error": "In our tests on over 100 crystals, our DFT code's and VASP's mean charges of an element differed by 0.01 e in the median, and by about 0.3 e at most, in perchlorates, where our DFT code's match a calculation with all the electrons."}, "notes": ["Sites are numbered by element in the order of the structure's list, and are given only where an element's atoms differ by 0.05 e or more.", "A Bader charge is not an oxidation state: in a salt it's usually smaller, and in an alloy it also counts how the atoms share the space.", "Our own script averages the atoms' charges, and gives any maximum of the density on a bond between two like atoms of a non-metal or metalloid to those atoms.", "Electrons between the atoms, as in an electride, count as an atom's unless the density has a maximum there."], "caution": "The crystal's structure or ground state is in some doubt; see the notes after the results.", "structure": {"cell": {"a": 3.582, "b": 6.876, "c": 10.71}, "sites": [["Ni", "4g", 0, 0.2526, 0], ["Ni", "8l", 0, 0.2485, 0.3335], ["Cu", "2b", 0, 0.5, 0.5], ["Cu", "4i", 0, 0, 0.1654], ["Cu", "4j", 0.5, 0, 0.3299], ["Al", "2c", 0.5, 0.5, 0]], "relaxed_in": "r²SCAN", "starting_structure": "a calculated one from the Alexandria database"}, "values": {"mean_charges_e": {"Ni": -0.29, "Cu": -0.05, "Al": 2.01}, "charges_of_unlike_sites_e": {"Ni1": -0.41, "Ni2": -0.23, "Cu1": 0.05, "Cu2": 0.03, "Cu3": -0.18}, "mean_basin_volumes_Å3": {"Ni": 11.9, "Cu": 11.1, "Al": 5.2}}, "ground_state": {"method": "r²SCAN", "program": "our DFT code", "energy_above_hull_meV_per_atom": 67, "magnetic_order": "antiferromagnetic", "kind_of_order_is_decided_in_this_method": false}, "notes_on_the_results": {"notes": ["The remaining notes are on the crystal's structure and ground state.", "The magnetic order is undecided, since the lowest states are too close to rank with confidence. DFT often gives a metal weak moments that the real one lacks, so this one's may not be real."]}, "run_times": {"this_property": ["Our DFT code, r²SCAN single point with Bader charges (24 atoms, 360 k-points, spin-polarised): 3.8 min on 16 vCPUs (Intel Xeon)."]}}